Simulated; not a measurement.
{"material": "amorphous SiO₂/largely crystalline HfO₂ with an oxide layer of 75% B and 25% Ce", "family": "dipole layers between amorphous silica and largely crystalline hafnia", "design": {"dopant": "B", "codopant": "Ce", "share": 25}, "added_cations_1e14_per_cm2": {"B": 5.44, "Ce": 1.81}, "method": "Learned potentials made this structure. NEP89 quenched the two films, and PET-MAD relaxed them, and then, with every mass set to 25 u, melted the middle of the stack at 5000 K, held it at 3200 K for 4.5 ps, cooled it to 1400 K in 9 ps and then to 100 K, and relaxed it. r²SCAN at 500 eV (PAW, Γ point, dipole correction) then relaxed it for up to 12 steps, towards 0.12 eV/Å. Atoms tagged 0 stayed where the potentials put them, and those tagged 2 moved as one body. The undoped stacks' and crystalline oxides' values were calculated beforehand in the DFT code, with the same PAW files. A threshold shift is the vacuum step of a blank, which is the same stack with a layer of HfO₂, less this stack's.", "check_against_measurements": "This method missed its check: for six elements, differences between mean shifts were 0.32 V off, where 0.25 was allowed and predicting no change gives 0.44. That supports a large change's direction, and not its size. The other quantities are unchecked. No measured shift was compared for B. No measured shift was compared for Ce.", "limits": "There is no silicon channel, gate metal or fixed charge, and the layer was put at the interface by hand. The potentials have no explicit long-range electrostatics. PET-MAD's energies favour large dipoles more than r²SCAN's do, so it probably exaggerates differences between layers. The slab's free faces can set its gap. The melt's height is fixed by an assumed volume for each oxide, which the added thickness mostly repeats.", "note": "This is one small glass. Its step scatters from glass to glass by 0.6 to 1.2 V, depending on the layer, so only the mean of many is a prediction. A state's shares are as the DFT code divides it among the atoms, and another division would give other shares.", "zero_of_the_shifts": "The blank only adds HfO₂ to HfO₂, which should shift nothing, yet its vacuum step lies 0.26 ± 0.05 V from that of the stack with no layer, for an unknown cause. So the zero of these shifts is unsure by about that much, and those from the blank were mostly more negative than the measured ones.", "threshold_shift_of_all_cells_V": {"mean": -0.508, "standard_error": 0.073, "cells": 122, "mean_from_the_stack_with_no_layer": -0.241}, "left_out_of_the_mean_because": "the gap was under 0.2 eV", "r2SCAN": {"vacuum_step_hafnia_less_silica_eV": -0.428, "slab_gap_eV": 0.191, "highest_filled_state_shares": {"O": 0.95, "Si": 0.0, "Hf": 0.05, "B": 0.0, "Ce": 0.0}, "lowest_empty_state_shares": {"O": 0.03, "Si": 0.0, "Hf": 0.0, "B": 0.0, "Ce": 0.97}, "threshold_shift_V": -1.097, "largest_force_left_eV_per_angstrom": 0.114, "dopants": {"B": {"effective_coordination_number": 2.95, "oxygen_bond_angstrom": 1.368, "share_of_its_oxygens_on_Si": 0.31, "share_of_its_oxygens_on_Hf": 0.69}, "Ce": {"effective_coordination_number": 4.45, "oxygen_bond_angstrom": 2.188, "share_of_its_oxygens_on_Si": 0.62, "share_of_its_oxygens_on_Hf": 0.38}}, "Si_O_Si_bridges": 42, "oxygens_on_one_Si": 12, "O_O_bonds": 0}, "structure_from_the_learned_potentials": {"cell_angstrom": [10.5, 10.5, 29.0], "elements": "O Si Si O O O Si O O O O Si O Si Si O Si Si O O O Si Si O O O O O O O O O Si O O O Si Si O O O Si O O O O Si O Si O Si O O O O Si O O Si Si O O Si Si O O Si O Si O O O Hf O O Hf O O Hf O O O Hf Hf Hf O O Hf O O Hf O O Hf O O O Hf O O O O O O Hf Hf O O O O O O O O O O O Hf Hf O O O O O O Hf Hf O O Hf O O Hf Hf Hf O O O O Hf O Hf Hf Hf O O B O O B O O Ce B O B B O O O O O B O Ce", "tags": "110111100111101011111011101101111001010000000011000001100111110010010000122122112221122122111222111111122111211212221221112122122211222221111221111111111111111111111", "positions_angstrom": [[1.45, 2.459, 9.592], [1.994, 8.194, 9.43], [0.545, 3.571, 8.901], [1.612, 1.933, 14.086], [10.494, 4.512, 10.061], [6.932, 2.557, 12.04], [2.703, 5.123, 16.414], [4.433, 6.752, 5.314], [5.133, 9.379, 5.81], [8.58, 9.34, 10.64], [4.858, 5.52, 9.54], [9.593, 5.547, 10.88], [8.135, 0.29, 12.828], [8.955, 9.348, 6.951], [4.533, 8.85, 11.081], [5.259, 4.156, 5.37], [0.57, 7.92, 12.053], [8.51, 9.308, 12.265], [1.89, 7.918, 12.967], [4.826, 1.265, 10.37], [8.614, 4.706, 11.864], [8.358, 6.497, 8.205], [3.89, 0.972, 11.681], [6.176, 5.057, 12.634], [6.236, 1.319, 14.271], [4.256, 7.725, 7.752], [8.845, 6.473, 9.759], [10.459, 6.433, 11.9], [6.817, 6.023, 8.128], [7.467, 8.209, 12.844], [10.004, 8.92, 12.763], [4.769, 7.491, 11.898], [5.903, 0.341, 9.523], [9.848, 2.943, 7.927], [9.446, 10.3, 8.165], [4.286, 1.936, 12.944], [4.066, 5.213, 5.748], [0.955, 1.671, 10.919], [5.896, 3.523, 7.781], [5.955, 1.586, 5.855], [10.474, 4.151, 5.638], [6.244, 3.152, 6.235], [1.408, 8.662, 7.988], [2.59, 8.597, 5.747], [10.284, 9.016, 6.026], [8.441, 7.936, 7.525], [7.098, 4.132, 11.682], [10.123, 0.874, 10.459], [6.064, 0.06, 6.469], [7.864, 3.404, 6.048], [1.165, 8.214, 6.455], [2.559, 4.74, 5.301], [1.379, 4.453, 7.804], [7.456, 0.861, 9.561], [2.308, 0.92, 11.372], [1.242, 4.994, 6.252], [0.971, 6.608, 6.284], [2.476, 6.637, 9.305], [7.515, 1.697, 13.263], [8.918, 0.11, 9.679], [5.821, 9.366, 10.224], [6.925, 4.125, 10.078], [9.262, 3.897, 6.713], [3.867, 6.323, 8.541], [3.299, 8.951, 10.026], [5.434, 0.229, 7.969], [4.122, 8.143, 6.154], [0.843, 8.412, 10.527], [6.134, 4.733, 8.842], [9.126, 5.378, 7.354], [7.634, 10.082, 6.312], [3.843, 5.244, 7.348], [0.448, 7.369, 18.17], [5.631, 7.608, 21.882], [5.63, 10.331, 21.689], [7.576, 7.356, 18.292], [9.131, 7.608, 21.881], [7.383, 5.122, 23.644], [9.862, 4.268, 16.641], [5.873, 7.038, 17.451], [9.133, 10.331, 21.69], [0.38, 2.681, 23.694], [9.131, 3.829, 23.271], [9.127, 9.958, 19.584], [4.204, 7.525, 18.472], [3.88, 5.122, 23.644], [9.129, 2.357, 21.881], [2.253, 1.717, 15.937], [3.88, 7.93, 23.696], [7.38, 2.68, 23.699], [8.988, 4.965, 19.696], [2.368, 8.167, 18.017], [4.199, 1.084, 15.23], [9.132, 9.078, 23.272], [0.381, 7.93, 23.695], [0.382, 10.373, 23.646], [1.733, 10.155, 15.488], [1.302, 2.527, 18.845], [4.973, 8.74, 14.944], [7.208, 9.051, 19.378], [8.91, 0.579, 17.888], [7.563, 6.44, 19.996], [9.078, 5.902, 17.749], [0.38, 5.123, 23.644], [2.132, 3.828, 23.27], [5.653, 10.284, 16.147], [7.449, 0.966, 20.035], [3.557, 5.527, 17.788], [7.381, 10.371, 23.646], [3.852, 0.949, 20.039], [4.253, 9.987, 12.232], [9.133, 5.082, 21.686], [2.229, 0.884, 17.942], [2.132, 10.331, 21.689], [5.632, 5.082, 21.688], [5.632, 2.357, 21.883], [7.426, 3.78, 19.429], [5.632, 3.829, 23.271], [7.38, 6.493, 22.17], [8.808, 4.891, 14.963], [7.6, 9.939, 16.213], [10.122, 3.606, 18.801], [2.132, 2.356, 21.881], [0.18, 6.331, 19.864], [3.881, 2.681, 23.697], [3.881, 1.242, 22.172], [5.544, 10.42, 19.528], [7.382, 7.93, 23.698], [2.13, 5.082, 21.688], [2.131, 9.078, 23.272], [4.843, 9.453, 17.722], [2.69, 3.898, 19.278], [0.38, 6.492, 22.17], [5.632, 9.078, 23.272], [0.38, 1.242, 22.171], [2.13, 7.608, 21.879], [3.881, 10.372, 23.647], [0.512, 9.053, 19.568], [0.467, 1.096, 20.011], [2.323, 10.011, 19.55], [0.477, 2.636, 12.124], [7.38, 1.242, 22.172], [3.88, 6.493, 22.17], [7.559, 2.219, 18.316], [4.043, 8.883, 19.966], [9.251, 8.493, 18.017], [9.224, 3.85, 14.226], [9.926, 10.318, 15.904], [5.926, 1.192, 17.792], [0.533, 9.536, 15.836], [0.603, 8.19, 16.022], [3.793, 6.07, 19.939], [5.968, 6.962, 13.56], [4.862, 1.504, 14.097], [0.119, 3.752, 14.164], [8.807, 10.372, 16.671], [0.765, 2.737, 13.456], [1.155, 5.517, 16.874], [3.264, 6.196, 15.322], [3.032, 3.598, 16.057], [0.723, 2.67, 16.838], [8.549, 2.675, 13.967], [3.318, 5.066, 19.123], [8.354, 3.025, 16.755], [2.743, 8.231, 14.848]]}, "structure_after_r2SCAN": {"cell_angstrom": [10.5, 10.5, 29.0], "elements": "O Si Si O O O Si O O O O Si O Si Si O Si Si O O O Si Si O O O O O O O O O Si O O O Si Si O O O Si O O O O Si O Si O Si O O O O Si O O Si Si O O Si Si O O Si O Si O O O Hf O O Hf O O Hf O O O Hf Hf Hf O O Hf O O Hf O O Hf O O O Hf O O O O O O Hf Hf O O O O O O O O O O O Hf Hf O O O O O O Hf Hf O O Hf O O Hf Hf Hf O O O O Hf O Hf Hf Hf O O B O O B O O Ce B O B B O O O O O B O Ce", "tags": "110111100111101011111011101101111001010000000011000001100111110010010000122122112221122122111222111111122111211212221221112122122211222221111221111111111111111111111", "positions_angstrom": [[1.458, 2.457, 9.58], [2.013, 8.176, 9.422], [0.545, 3.571, 8.901], [1.566, 1.686, 14.023], [10.498, 4.502, 10.065], [6.972, 2.488, 11.925], [3.003, 4.822, 16.183], [4.433, 6.752, 5.314], [5.133, 9.379, 5.81], [8.642, 9.288, 10.606], [4.856, 5.512, 9.54], [9.598, 5.543, 10.871], [8.189, 0.228, 12.754], [8.955, 9.348, 6.951], [4.577, 8.795, 11.083], [5.259, 4.156, 5.37], [0.636, 7.873, 12.058], [8.584, 9.242, 12.231], [1.962, 7.793, 12.96], [4.835, 1.222, 10.357], [8.615, 4.698, 11.852], [8.358, 6.497, 8.205], [3.898, 0.918, 11.663], [6.162, 4.949, 12.582], [6.335, 1.27, 14.182], [4.256, 7.725, 7.752], [8.852, 6.473, 9.758], [10.469, 6.41, 11.899], [6.817, 6.023, 8.128], [7.557, 8.13, 12.802], [10.08, 8.892, 12.754], [4.851, 7.446, 11.909], [5.916, 0.304, 9.52], [9.848, 2.943, 7.927], [9.446, 10.3, 8.165], [4.325, 1.861, 12.932], [4.066, 5.213, 5.748], [0.976, 1.656, 10.902], [5.896, 3.523, 7.781], [5.955, 1.586, 5.855], [10.474, 4.151, 5.638], [6.244, 3.152, 6.235], [1.408, 8.662, 7.988], [2.59, 8.597, 5.747], [10.284, 9.016, 6.026], [8.441, 7.936, 7.525], [7.127, 4.076, 11.631], [10.12, 0.887, 10.46], [6.064, 0.06, 6.469], [7.864, 3.404, 6.048], [1.165, 8.214, 6.455], [2.559, 4.74, 5.301], [1.379, 4.453, 7.804], [7.465, 0.828, 9.57], [2.321, 0.879, 11.335], [1.242, 4.994, 6.252], [0.971, 6.608, 6.284], [2.463, 6.613, 9.282], [7.573, 1.643, 13.146], [8.932, 0.093, 9.68], [5.855, 9.326, 10.219], [6.971, 4.12, 10.035], [9.262, 3.897, 6.713], [3.867, 6.323, 8.541], [3.341, 8.885, 10.028], [5.434, 0.229, 7.969], [4.122, 8.143, 6.154], [0.882, 8.392, 10.537], [6.134, 4.733, 8.842], [9.126, 5.378, 7.354], [7.634, 10.082, 6.312], [3.843, 5.244, 7.348], [0.7, 7.078, 17.977], [5.893, 7.292, 21.69], [5.891, 10.015, 21.496], [7.836, 7.104, 18.1], [9.392, 7.291, 21.688], [7.644, 4.805, 23.451], [10.115, 4.032, 16.462], [6.143, 6.804, 17.216], [9.395, 10.015, 21.496], [0.642, 2.365, 23.501], [9.392, 3.512, 23.078], [9.422, 9.692, 19.385], [4.462, 7.217, 18.232], [4.141, 4.806, 23.451], [9.39, 2.041, 21.688], [2.41, 1.448, 15.787], [4.141, 7.614, 23.503], [7.642, 2.364, 23.506], [9.232, 4.708, 19.514], [2.669, 7.76, 17.554], [4.337, 0.818, 15.122], [9.394, 8.762, 23.08], [0.643, 7.614, 23.502], [0.643, 10.056, 23.453], [1.892, 9.899, 15.31], [1.53, 2.252, 18.713], [5.108, 8.492, 14.826], [7.462, 8.783, 19.183], [9.145, 0.306, 17.69], [7.817, 6.178, 19.793], [9.376, 5.664, 17.577], [0.641, 4.806, 23.451], [2.393, 3.512, 23.077], [5.843, 10.097, 16.017], [7.72, 0.694, 19.832], [3.888, 5.179, 17.548], [7.642, 10.054, 23.453], [4.122, 0.661, 19.845], [4.278, 9.937, 12.215], [9.394, 4.765, 21.493], [2.455, 0.629, 17.768], [2.393, 10.014, 21.496], [5.893, 4.766, 21.495], [5.893, 2.041, 21.69], [7.66, 3.548, 19.21], [5.893, 3.512, 23.078], [7.642, 6.177, 21.977], [8.87, 4.81, 14.9], [7.781, 9.722, 16.015], [10.344, 3.309, 18.661], [2.393, 2.04, 21.688], [0.461, 6.045, 19.661], [4.142, 2.365, 23.504], [4.142, 0.925, 21.979], [5.824, 10.135, 19.352], [7.643, 7.614, 23.505], [2.391, 4.766, 21.494], [2.392, 8.762, 23.078], [5.086, 9.2, 17.554], [2.94, 3.614, 19.054], [0.641, 6.176, 21.977], [5.893, 8.762, 23.08], [0.641, 0.926, 21.978], [2.392, 7.292, 21.686], [4.142, 10.056, 23.454], [0.842, 8.743, 19.3], [0.684, 0.766, 19.817], [2.604, 9.761, 19.395], [0.535, 2.633, 12.116], [7.641, 0.926, 21.979], [4.142, 6.177, 21.977], [7.822, 1.975, 18.139], [4.245, 8.572, 19.731], [9.507, 8.233, 17.848], [9.262, 3.778, 14.162], [10.084, 10.13, 15.651], [6.179, 0.95, 17.604], [0.66, 9.323, 15.596], [0.698, 7.972, 15.79], [4.04, 5.78, 19.707], [6.057, 6.848, 13.55], [4.957, 1.377, 14.03], [0.173, 3.594, 14.227], [8.989, 10.161, 16.456], [0.791, 2.593, 13.455], [1.461, 5.27, 16.615], [3.596, 5.905, 15.094], [3.272, 3.308, 15.757], [0.994, 2.466, 16.733], [8.604, 2.636, 13.81], [3.598, 4.765, 18.892], [8.655, 2.744, 16.563], [2.826, 7.906, 14.889]]}, "run_times": ["melt and quench of 2 cells with the learned potential PET-MAD, 64 runs (165 atoms): 2,127 to 4,550 s each on 4 vCPUs (AMD EPYC, Intel Xeon).", "r²SCAN relaxation, 126 runs (165 atoms): 375 to 9,217 s each on 16 vCPUs (AMD EPYC, Intel Xeon).", "HSE06 single point, 3 runs (165 atoms): 893 to 955 s each on 16 vCPUs (Intel Xeon).", "r²SCAN relaxation, with no result as it passed its time limit: 21,604 s on 16 vCPUs (Intel Xeon)."]}